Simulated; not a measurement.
{"formula": "Y3Ru3InGa8", "space_group": "Pm-3m", "property": "optical response and colour of a metal", "method": {"name": "r²SCAN", "program": "dft", "known_error": "In our tests on 21 metals, its reflectance near 633 nm missed the measured one by 4 percentage points in the median, but by 19 to 28 in copper, TiN and AuAl₂, and in an earlier test by 38 in VN."}, "notes": ["The spectrum is that of independent particles, without local fields or spin–orbit coupling. The free electrons' damping isn't calculated, but taken as 0.1 eV. The transitions between bands are smeared by 0.1 eV, and their lifetimes, which would smooth peaks and dips, are left out.", "A reflectance is a flat surface's at normal incidence, and the colour is that of its mirror reflection in daylight. They and ε are means over polarisations. The film is free-standing and has that mean ε, and the sunlight is AM1.5G. The sphere is far smaller than the wavelength, and a value for a range is a mean over photon energy.", "The lowest plasmon is taken as the first energy at which ε₁ rises through zero with an ε₂ under 2, or under 5 if that zero is sharp. The strongest peak of energy loss can lie far higher. Over 8 eV ε₁ often grazes zero, so the plasmon can be many eV wide, and another zero could have counted. Its energy hasn't been tested against measurement."], "structure": {"cell": {"a": 6.418}, "sites": [["Y", "3c", 0, 0.5, 0.5], ["Ru", "3d", 0.5, 0, 0], ["In", "1b", 0.5, 0.5, 0.5], ["Ga", "8g", 0.2078, 0.2078, 0.2078]], "relaxed_in": "r²SCAN", "starting_structure": "a calculated one, made by putting other elements into a structure from the Materials Project or the Crystallography Open Database and relaxing it with the learned potential PET-OMat"}, "values": {"unscreened_plasma_energy_of_free_electrons_eV": 3.38, "lowest_plasmon_eV": 15.18, "interband_onset_eV": null, "reflectance_percent": {"450 nm": 50, "550 nm": 55, "633 nm": 55, "650 nm": 57}, "permittivity_at_633_nm": {"ε1": 1.8, "ε2": 24}, "interband_ε2": {"0.5 eV": 43, "0.75 eV": 25, "1 eV": 16, "1.25 eV": 19, "1.5 eV": 24, "2 eV": 22, "3 eV": 13, "5 eV": 11}, "colour_CIELAB": {"L*": 78, "a*": -2, "b*": 3, "C*": 4}, "sunlight_absorbed_by_an_opaque_piece_percent": 46, "daylight_through_a_10_nm_film_percent": 20, "absorption_of_a_small_sphere_in_water_um2_per_um3": {"400 to 700 nm": 14, "700 to 1350 nm": 4.5}, "mean_interband_ε2_from_800_to_2500_nm": 23}, "ground_state": {"method": "r²SCAN", "program": "dft", "energy_above_hull_meV_per_atom": 0, "magnetic_order": "none"}, "notes_on_the_results": {"notes": ["The mean ε₁ first rises through zero at 0.93 eV, but with an ε₂ of 18 that is too damped to count as a plasmon. The lowest zero that is sharp, or has little loss, is the plasmon at 15.18 eV.", "Up to 8 eV, the mean ε₂ of the transitions between bands has local peaks of 30 at 1.7 eV and 15 at 3.6 eV. It is already over 1 at 0.3 eV, the lowest energy that is looked at, so no onset is given. A clear window, in which it stays under 1 just above the plasmon, is looked for only where the plasmon lies under 5 eV.", "Between 0.5 and 5 eV, a small sphere of it in water absorbs with its most prominent peak at 3.12 eV, where its cross-section for each volume is 27 μm² per μm³ and ε is 0.49 + 11i. By 5 eV that cross-section has risen further, to 48. The sphere's plasmon needs ε₁ near −3.5 and a small ε₂."]}, "run_times": {"this_property": ["r²SCAN single point with independent-particle optics (15 atoms, 256 k-points, 209 bands, k·p interpolation between the k-points): 55 s on 4 vCPUs (Intel Xeon)."]}}